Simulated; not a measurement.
{"property": "segregation of a dopant, solute or vacancy to a planar fault", "host": "Ti", "host_structure": "hcp", "fault": "I2 stacking fault on (0 0 0 1)", "guest": "Cd on a site of Ti", "series": ["Guests on sites of Ti at the I2 stacking fault on (0 0 0 1) in hcp Ti"], "definition": "A segregation energy is that of the cell with the guest at a site, less that with it at the reference, 10.5 Å from the fault's middle. A negative one means that the fault binds the guest.", "method": "r²SCAN, with plane waves and PAW, in a fixed periodic cell of 120 sites, in which the faults lie 23 Å apart and the guest 10.2 Å from its images. The learned potential PET-MAD, which knows no charge, relaxed 15 starts, with the guest or its neighbours pushed off each site. r²SCAN relaxed every atom, from each ideal site, keeping each start's symmetry. The plane waves faded out smoothly about a cutoff of 390 eV, with Gaussian smearing of 0.2 eV, and energies are taken to zero width. It was relaxed on 3×3×1 k-points, and its energy is on 6×6×2. The DFT code's search for lower electronic states ran on each final structure, on the coarser mesh, and included magnetic ones. PBEsol and RPBE repeated the main sites as single points on r²SCAN's structures, at 330 and 330 eV. The structures were scaled by 0.989 for PBEsol and 1.011 for RPBE, which brings the pure host to that functional's own volume. There is no spin–orbit coupling, and no vibration or temperature. Neighbours are listed out to 3.51 Å, or to 1.22 times the nearest one's distance if that is more.", "known_errors": "No segregation energy has been checked directly. The changes that they imply in an intrinsic fault's energy missed their check against four measured alloys of Cu and Ag, with 5 to 10% of solute: all fell, as measured, but the median error was 75% (8 mJ/m²), and the three of Cu fell too far. Wider or longer cells, or denser k-meshes, moved the energies of ten substitutional solutes in nonmagnetic elemental metals by 0.005 eV (5%) on average, and at most by 0.02. Larger cells weren't tried in compounds. A search with three times the starts and no symmetry changed one of 13 cases drawn at random, none of them an interstitial, by over 0.01 eV. That was Ni in TiN, by 0.06, which can leave its site in several directions. A metal's expansion is an estimate, corrected by the finer mesh's stress and a guessed stiffness, and can differ by 0.05 Å from its relaxed structure's.", "doubts": ["Some of these results are doubtful; see the notes after them."], "segregation_energy_on_the_site_nearest_the_fault's_middle_eV": {"r2SCAN": -0.365, "PBEsol": -0.307, "RPBE": -0.325}, "agreement": "The methods agree on the sign. They span 0.058, or 17% of their mean size.", "sites": [{"height_ang": -1.17, "segregation_energy_eV": {"r2SCAN": -0.365, "PBEsol": -0.307, "RPBE": -0.325}, "r2SCAN": {"without_the_guest": {"stacking": "cubic", "neighbours_ang": "3 Ti at 2.888, 3 Ti at 2.895, 6 Ti at 2.936"}, "neighbours_ang": "3 Ti at 2.950, 3 Ti at 2.961, 6 Ti at 2.984", "move_off_the_site_ang": 0.04, "moment_muB": -0.0, "segregation_on_the_coarser_mesh_eV": -0.347}}, {"height_ang": -3.51, "segregation_energy_eV": {"r2SCAN": -0.233, "PBEsol": -0.212, "RPBE": -0.199}, "r2SCAN": {"without_the_guest": {"stacking": "hexagonal", "neighbours_ang": "3 Ti at 2.883, 3 Ti at 2.888, 6 Ti at 2.936"}, "neighbours_ang": "3 Ti at 2.920, 3 Ti at 2.933, 6 Ti at 2.968", "move_off_the_site_ang": 0.03, "segregation_on_the_coarser_mesh_eV": -0.222}}, {"height_ang": -5.84, "segregation_energy_eV": {"r2SCAN": -0.022}, "r2SCAN": {"without_the_guest": {"stacking": "hexagonal", "neighbours_ang": "3 Ti at 2.868, 3 Ti at 2.883, 6 Ti at 2.936"}, "neighbours_ang": "6 Ti at 2.918, 6 Ti at 2.958", "move_off_the_site_ang": 0.01, "segregation_on_the_coarser_mesh_eV": -0.029}}, {"height_ang": -8.16, "segregation_energy_eV": {"r2SCAN": 0.013}, "r2SCAN": {"without_the_guest": {"stacking": "hexagonal", "neighbours_ang": "3 Ti at 2.868, 3 Ti at 2.876, 6 Ti at 2.936"}, "neighbours_ang": "6 Ti at 2.915, 6 Ti at 2.956", "move_off_the_site_ang": 0.01, "segregation_on_the_coarser_mesh_eV": 0.011}}, {"height_ang": -10.48, "role": "the reference", "stands_at_eV": 0.0, "r2SCAN": {"without_the_guest": {"stacking": "hexagonal", "neighbours_ang": "3 Ti at 2.871, 3 Ti at 2.876, 6 Ti at 2.936"}, "neighbours_ang": "6 Ti at 2.916, 6 Ti at 2.955", "move_off_the_site_ang": 0.01}}], "change_in_the_fault's_energy_for_each_percent_of_those_sites_mJ_per_m2": {"about": "It's an estimate for dilute guests spread at random, with no segregation. One part sums the energies on the 6 atomic planes of Ti nearest the fault, and is uncertain by about 1.7, from the reference alone. The other is from the fault's own stress, as each per cent changes the lattice by +0.047%, taken as alike along all axes.", "r2SCAN": -26.2, "its_parts": {"from_the_sites": -26.6, "from_the_lattice": 0.4}}, "relaxation_volume_at_the_reference_from_the_cell's_pressure_r2SCAN_ang3": 2.4, "clean_fault_r2SCAN": {"energy_mJ_per_m2": 343, "expansion_along_the_normal_ang": 0.08, "volume_for_each_site_ang3": 17.38}, "perfect_crystal_r2SCAN": {"space_group": "P6_3/mmc (194)", "unstrained_cell_to_which_the_indices_refer": {"a_ang": 2.936, "b_ang": 2.936, "c_ang": 4.639, "alpha": 90.0, "beta": 90.0, "gamma": 120.0}, "bulk_modulus_at_fixed_shape_and_sites_GPa": 117}, "structures_r2SCAN": {"about": "The atoms are those nearest the guest, in Å from it, with z along the fault's normal.", "cell_ang": [[8.808, -5.085, 0.0], [0.0, 10.17, 0.0], [-1.468, -0.848, 23.278]], "at_a_height_of_-1.17_ang": ["Cd 0.000 0.000 0.000", "Ti 1.506 0.869 2.383", "Ti 0.001 -1.735 2.386", "Ti -1.501 0.869 2.386", "Ti -1.467 -0.847 -2.428", "Ti 1.466 -0.847 -2.430", "Ti 0.000 1.693 -2.430", "Ti 1.499 2.580 -0.045", "Ti 2.984 0.009 -0.045", "Ti -1.484 -2.589 -0.046", "Ti -2.984 0.009 -0.046", "Ti 1.485 -2.590 -0.046", "Ti -1.500 2.581 -0.046", "Ti -2.969 -1.714 2.347", "Ti 2.972 -1.714 2.347", "Ti 0.002 3.431 2.347", "Ti 0.000 -3.428 -2.411", "Ti -2.969 1.714 -2.411", "Ti 2.969 1.714 -2.411", "Ti -0.001 0.000 -4.673", "Ti -1.469 -0.848 4.639", "Ti 1.471 -0.846 4.638", "Ti 0.003 1.697 4.638", "Ti -1.466 -4.213 2.306", "Ti -4.381 0.837 2.306", "Ti 1.469 -4.213 2.305", "Ti -2.914 3.379 2.305", "Ti 2.932 -3.382 -2.372", "Ti 4.394 -0.849 -2.372", "Ti -1.463 4.230 -2.372"], "at_the_reference": ["Cd 0.000 0.000 0.000", "Ti 1.490 -0.860 2.353", "Ti 0.000 1.721 2.353", "Ti -1.491 -0.861 2.354", "Ti -1.489 -0.859 -2.356", "Ti 1.488 -0.860 -2.355", "Ti 0.000 1.719 -2.355", "Ti -1.442 -2.579 -0.006", "Ti -2.954 0.041 -0.006", "Ti 1.512 2.538 -0.006", "Ti 2.954 0.041 -0.006", "Ti 1.442 -2.580 -0.006", "Ti -1.513 2.539 -0.006", "Ti 0.000 -3.416 2.349", "Ti -2.958 1.708 2.349", "Ti 2.959 1.708 2.348", "Ti 2.958 1.708 -2.354", "Ti 0.000 -3.416 -2.354", "Ti -2.958 1.708 -2.354", "Ti -0.001 -0.001 4.579", "Ti 0.001 0.001 -4.591", "Ti -4.396 -0.831 2.327", "Ti -2.918 -3.392 2.327", "Ti 2.918 -3.391 2.328", "Ti -1.478 4.223 2.328", "Ti 2.918 -3.391 -2.333", "Ti 4.395 -0.832 -2.332", "Ti -1.478 4.223 -2.333", "Ti 1.477 4.223 -2.332", "Ti -4.375 -2.526 -0.006"]}, "notes_on_the_results": {"doubts": ["r²SCAN gave the host's atoms moments of up to 0.3 μB, though it isn't a magnet. It tends to overstate metals' magnetism."]}, "run_times": ["r²SCAN relaxation of the perfect crystal, in the DFT code (2 atoms): 17 s on 8 vCPUs (AMD EPYC).", "r²SCAN relaxation of a fault, with single points of it and of the perfect crystal, in the DFT code (10 atoms): 127 s on 16 vCPUs (AMD EPYC).", "a search of a guest's sites and forms on the learned potential PET-MAD (120 atoms): 24 s on 16 vCPUs (Intel Xeon).", "r²SCAN runs of the wide cell without a guest, in the DFT code, 2 runs (120 atoms): 76 to 194 s each on 16 vCPUs (AMD EPYC, Intel Xeon 6975P-C).", "r²SCAN relaxation and single point of a guest at one site, in the DFT code, 5 runs (120 atoms): 880 to 6,309 s each on 32 vCPUs (AMD EPYC, AMD EPYC 9755, Intel Xeon).", "PBEsol search for the perfect crystal's volume, in the DFT code (2 atoms): 5 s on 8 vCPUs (AMD EPYC).", "PBEsol single points on r²SCAN's structures, in the DFT code, 3 runs (120 atoms): 527 to 995 s each on 16 vCPUs (AMD EPYC 9755, Intel Xeon 6975P-C).", "RPBE search for the perfect crystal's volume, in the DFT code (2 atoms): 7 s on 8 vCPUs (AMD EPYC).", "RPBE single points on r²SCAN's structures, in the DFT code, 3 runs (120 atoms): 941 to 1,360 s each on 16 vCPUs (AMD EPYC 9755, Intel Xeon Platinum 8259CL)."]}